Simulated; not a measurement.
{"formula": "BaAs2O6", "space_group": "C2/c", "property": "Seebeck coefficient against doping and temperature", "of": {"carriers": "holes"}, "method": {"name": "Boltzmann equation at a constant relaxation time, on r²SCAN's bands with spin–orbit coupling", "program": "The DFT code and BoltzTraP2 26.3.1", "known_error": "In our only tests with gaps over 1 eV in r²SCAN, on three oxides and TiCoSb, whose gaps reach 2.2 eV, it fell short of all 14 measured coefficients, typically by a third. Our checks add no k-points between the lines that a note describes, so a value can occasionally be off by several times what they show, above all where many bands cross near an edge, as in a supercell."}, "notes": ["Each mass is that of one parabolic band with as many holes and the same conductivity or Seebeck coefficient.", "While one sign of carrier conducts, the coefficient depends on how the relaxation time changes with energy, and not on its length. The second set of values has scattering in proportion to the density of states, which in doped crystals missed measurements by more, nearly always falling short, and sometimes had the wrong sign.", "The highest power factor is sought among the dopings of 10¹⁷ to 10²¹ per cm³ that give the coefficient the carriers' own sign, and leave the Fermi level within 0.5 eV of the gap.", "Doping only moves the Fermi level in the static crystal's bands, which is crude at 10²¹ per cm³. Phonon drag and polarons are left out, and whether the crystal can be so doped or so heated isn't calculated.", "The remaining notes are on the crystal's structure and ground state.", "A real form can lie above another if it is made at high pressure or temperature. DFT can also misrank two forms, as r²SCAN puts rutile above anatase, and hcp Co above bcc.", "The gap in r²SCAN is typically 20 to 30% too narrow, by our tests."], "caution": "Some of these results are doubtful; see the notes after them.", "structure": {"cell": {"a": 7.358, "b": 17.848, "c": 4.991, "beta": 128.47}, "sites": [["Ba", "4e", 0, 0.1442, 0.25], ["As", "4e", 0, 0.5344, 0.25], ["As", "4e", 0, 0.6878, 0.25], ["O", "8f", 0.1443, 0.2678, 0.6459], ["O", "8f", 0.1776, 0.4695, 0.6059], ["O", "8f", 0.1834, 0.3844, 0.0374]], "relaxed_in": "r²SCAN", "starting_structure": "a calculated one from the Materials Project"}, "values": {"net_doping_per_cm3": [1e+18, 1e+19, 1e+20, 1e+21], "seebeck_coefficient_microvolt_per_K": {"300 K": [670, 471, 274, 90], "600 K": [732, 534, 336, 141], "900 K": [765, 566, 368, 170]}, "seebeck_coefficient_with_scattering_by_density_of_states_microvolt_per_K": {"300 K": [654, 456, 259, 76], "600 K": [715, 517, 318, 124], "900 K": [744, 546, 347, 148]}, "seebeck_coefficient_by_axis_microvolt_per_K": {"best conducting": {"300 K": [670, 472, 274, 90], "600 K": [732, 533, 335, 140], "900 K": [761, 563, 364, 165]}, "second": {"300 K": [668, 470, 272, 91], "600 K": [738, 539, 341, 151], "900 K": [786, 587, 390, 198]}, "third": {"300 K": [617, 419, 224, 69], "600 K": [725, 527, 333, 177], "900 K": [872, 674, 480, 320]}}, "conductivity_over_relaxation_time_1e18_per_ohm_m_s": {"300 K": [0.01, 0.1, 1.0, 9.1], "600 K": [0.009, 0.089, 0.89, 8.2], "900 K": [0.0077, 0.077, 0.76, 7.0]}, "conductivity_over_relaxation_time_by_axis_1e18_per_ohm_m_s": {"best conducting": {"300 K": [0.027, 0.27, 2.7, 24], "600 K": [0.024, 0.24, 2.4, 22], "900 K": [0.02, 0.2, 2.0, 18]}, "second": {"300 K": [0.0032, 0.032, 0.32, 2.8], "600 K": [0.0028, 0.028, 0.28, 2.6], "900 K": [0.0026, 0.026, 0.26, 2.4]}, "third": {"300 K": [0.00019, 0.0019, 0.018, 0.1], "600 K": [0.00013, 0.0013, 0.012, 0.1], "900 K": [0.00013, 0.0013, 0.013, 0.14]}}, "fermi_level_below_the_valence_band_top_eV": {"300 K": [-0.15, -0.09, -0.02, 0.07], "600 K": [-0.34, -0.22, -0.1, 0.05], "900 K": [-0.55, -0.37, -0.19, 0.02]}, "conductivity_mass_in_electron_masses": {"300 K": [2.8, 2.8, 2.8, 3.1], "600 K": [3.1, 3.1, 3.2, 3.4], "900 K": [3.7, 3.7, 3.7, 4.0]}, "seebeck_mass_in_electron_masses": {"300 K": [3.9, 3.9, 3.8, 3.2], "600 K": [3.2, 3.2, 3.1, 2.8], "900 K": [2.7, 2.7, 2.7, 2.4]}, "highest_power_factor_over_relaxation_time_1e10_W_per_m_K2_s": {"300 K": 9.7, "600 K": 17, "900 K": 20}, "doping_at_that_power_factor_per_cm3": {"300 K": 3e+20, "600 K": 7e+20, "900 K": 8e+20}, "seebeck_coefficient_at_that_power_factor_microvolt_per_K": {"300 K": 171, "600 K": 176, "900 K": 186}, "gap_of_these_bands_eV": 3.85}, "ground_state": {"method": "r²SCAN", "program": "dft", "energy_above_hull_meV_per_atom": 10, "magnetic_order": "none"}, "notes_on_the_results": {"notes": ["The bands have a gap of 3.85 eV, against a gap of 3.85 eV without spin–orbit coupling.", "Within 0.3 eV of their top, the valence bands have maxima at Γ (one valley).", "The sums count the calculated bands' states within 1.2 eV of the band edges, with BoltzTraP2's limit on the Fermi function's argument (fd._FD_XMAX) set to 60. For the second set, our script finds the mean squared velocity at each energy in bins of 0.005 meV, on up to eight randomly shifted k-meshes.", "BoltzTraP2 interpolated the bands from 477 k-points that symmetry leaves distinct, and misses further points near the edges by about 1 meV. The crystal's lattice planes lie up to 8.9 Å apart, so each k-point near a band edge was put on a line of 12 across the zone, at right angles to those planes. As a check, the sums were repeated with lines of half as many, and with a Fourier series that is smoother from one line to the next, each time with other random shifts. That changes the given tables of Seebeck coefficients and conductivities by 2% or less, with a coefficient's size taken as at least 86 μV/K and at most 500.", "The values without an axis are for grains of all orientations side by side. In so low a symmetry the axes are the conductivity's principal ones, which are found anew at each doping and temperature. It can conduct under 5% as well along the third as it does at best, so the coefficient there is of little use.", "The remaining notes are on the crystal's structure and ground state.", "The crystal lies 10 meV per atom above another structure of this formula, one built by analogy with a form of SrAs₂O₆, in space group P6_3/mcm."]}, "run_times": {"this_property": ["r²SCAN+SOC single point with band energies, 5 runs (18 atoms, 36 k-points): from 14 s (bands at 13 k-points) to 1.8 min (bands at 161 k-points) on 16 vCPUs, summing to 4.8 min.", "BoltzTraP2, band interpolation and Boltzmann transport, 3 runs (18 atoms, 12 bands): from 15 s (278 irreducible k-points) to 18 s (477 irreducible k-points) on 4 vCPUs (AMD EPYC), summing to 48 s.", "BoltzTraP2, band interpolation and search for valleys (18 atoms, 12 bands, 160 irreducible k-points): 3 s on 4 vCPUs (AMD EPYC).", "Together these used 80 vCPU-minutes."]}}